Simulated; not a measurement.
{"formula": "Cs3CeDy3Se8", "space_group": "R-3m", "property": "effective masses", "method": {"name": "r²SCAN+rVV10 without spin–orbit coupling or phonons, as the bare bands' conductivity masses, averaged over each edge's carriers at 300 K", "program": "Our DFT code and BoltzTraP2 26.3.1"}, "notes": ["A carrier's mass is the harmonic mean over directions.", "The distance to the next band is the least at one k-point, among the states within 0.1 eV of the edge.", "A density-of-states mass gives the effective density of states at 300 K, and can lie under the conductivity mass where a band isn't parabolic.", "Real 4f levels, which are left out, can lie within the gap, and then take the place of a band edge.", "Spin–orbit coupling splits a degenerate valence top, and can make the holes' density-of-states mass lighter.", "Values are capped at 50 mₑ. A heavier mass is only rough, and the interpolation's noise can make it far too light.", "Coordinates of k are in the reciprocal axes of the conventional cell.", "The remaining notes are on the crystal's structure and ground state.", "Dy is calculated as trivalent, with its 4f electrons held in the core, so their moment and levels are left out. Its PAW file is pslibrary's, regenerated with an added f projector that was set by agreement with VASP.", "r²SCAN leaves the 4f electron of trivalent Ce at the Fermi level, which can make an insulator a metal. A partly filled 4f shell has several states in r²SCAN, and a calculation can end in one that is up to 0.1 eV per atom above the lowest."], "caution": "Some of these results are doubtful; see the notes after them.", "structure": {"cell": {"a": 8.337, "c": 25.284}, "sites": [["Cs", "9d", 0.5, 0, 0.5], ["Ce", "3a", 0, 0, 0], ["Dy", "9e", 0.5, 0, 0], ["Se", "6c", 0, 0, 0.2717], ["Se", "18h", 0.1667, 0.8333, 0.0615]], "relaxed_in": "r²SCAN+rVV10", "starting_structure": "a calculated one from the Alexandria database"}, "values": {"electron_mass_mₑ": "over 50", "electron_masses_by_direction_mₑ": {"in the ab plane": "over 50", "along c": "over 50"}, "electron_density_of_states_mass_mₑ": 27, "effective_density_of_conduction_states_at_300_K_per_cm3": 3.4e+21, "conduction_bottom_at": "zone-boundary point k = (0, 0, 1.5)", "distance_to_the_next_conduction_band_eV": 0.17, "hole_mass_mₑ": 1.1, "hole_masses_by_direction_mₑ": {"in the ab plane": 0.74, "along c": 9.9}, "hole_density_of_states_mass_mₑ": 2.3, "effective_density_of_valence_states_at_300_K_per_cm3": 8.8e+19, "valence_top_at": "Γ", "distance_to_the_next_valence_band_eV": 0.0}, "ground_state": {"method": "r²SCAN+rVV10", "program": "our DFT code", "energy_above_hull_meV_per_atom": 18, "magnetic_order_without_the_4f_moments_of_Dy": "none"}, "notes_on_the_results": {"notes": ["The conduction band comes within 0.02 eV of its bottom at Γ too.", "Electrons, whose edge lies at the zone-boundary point k = (0, 0, 1.5): 1800 mₑ in the ab plane and 4000 along c, with a harmonic mean of 2200. Their band comes within 0.02 eV of that edge at Γ, where the gap counts as direct. Their density-of-states mass, with all bands and valleys, is 26.6 mₑ. At the edge's own wavevector, the next band lies 0.21 eV higher. Among the states within 0.1 eV of the edge, that vertical distance falls to about 0.17 eV.", "Two bands meet at the valence top, to within 5 meV.", "HSE06 puts a band edge in another valley, so the masses may differ from these.", "The gap of these bands, 1.05 eV, is well under HSE06's, 1.93, so their edges may be other states than the real ones, or have other shapes.", "The conduction band may be cerium's 4f, which r²SCAN misplaces.", "The remaining notes are on the crystal's structure and ground state.", "At its size, the gap in r²SCAN+rVV10 is typically 20 to 40% too narrow, by our tests, and can be under half the real one.", "Its Ce comes out tetravalent, with no moment, which is doubtful in a compound without N, O, F or Cl: in our tests Ce was trivalent in all 30 such compounds that had a gap and a measured structure, though most of their formulas ask for that. So the real crystal, if it exists, may have moments on Ce, and then a narrower gap or none, whatever the method's usual error."], "on_the_method": {"known_error": "We have no test on bands as narrow as its electrons', whose masses depend strongly on the functional, and whose real carriers often hop as small polarons."}}, "run_times": {"this_property": ["Our DFT code, r²SCAN+rVV10 single point with band energies, 6 runs (15 atoms, 25 k-points): from 14 s (bands at 17 k-points) to 61 s (bands at 320 k-points) on 16 vCPUs (Intel Xeon), summing to 4.0 min.", "Our DFT code, r²SCAN+rVV10 single point with band energies (15 atoms, 25 k-points, bands at 1 k-point): 16 s on 4 vCPUs (Intel Xeon).", "BoltzTraP2, band interpolation and Boltzmann transport (15 atoms, 12 bands, 480 irreducible k-points): 8 s on 4 vCPUs (AMD EPYC).", "Together these used 65 vCPU-minutes."]}}